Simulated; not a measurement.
{"reaction": "Nb(NMe2)5 + NH3 → Nb(NH2)(NMe2)4 + HNMe2", "what": "Exchange of NMe2 in pentakis(dimethylamido)niobium with NH3, in the gas", "ligands": {"NMe2": "dimethylamido", "NH2": "amido"}, "about": "Each species is calculated as one uncharged molecule in vacuum, in its lowest form found, whatever its form in a real solid, liquid or vapour. Molecules are chosen to fill series, and some have never been made.", "series": ["Exchange of X in NbX5 with NH3, in the gas", "Exchange of NMe2 in Nb(NMe2)5 with a co-reactant, in the gas"], "method": {"program": "The DFT code, in Gaussian basis sets, with all electrons and scalar relativity (X2C).", "structures": "Shapes, conformers and spins were searched with the learned potential OrbMol-v2. The lowest few of each spin were then relaxed in PBE0-D3(BJ), which also gave the harmonic vibrations. That used x2c-TZVPPall on C and H, and the energies' basis on other atoms.", "energies": "Single points on those structures, each with a search for lower electronic states, in x2c-TZVPPall (quadruple zeta from K on) with added diffuse functions, and with no counterpoise correction. Open shells are unrestricted, and so is a singlet where that lowers it. Each species has the spin that is lowest in ωB97M-V, which is the main method. ωB97M(2) is a double hybrid.", "CCSD(T)": "On restricted Hartree–Fock orbitals, in x2c-TZVPPall, plus MP2's change on going to x2c-QZVPPall with added diffuse functions. Hf to Hg instead have cc-pwCVTZ-PP and cc-pwCVQZ-PP, with core potentials. The valence is correlated, with any shells just under it, and the rest is frozen. It isn't extrapolated to a complete basis.", "thermal_terms": "An ideal gas at 1 bar, of rigid rotors with PBE0-D3(BJ)'s unscaled harmonic vibrations. The entropy of modes under about 100 cm⁻¹ is damped by Grimme's formula. Only one conformer counts, so entropies and free energies of floppy molecules are rough. All the methods share these terms, and the spin–orbit shift.", "charges_and_bond_orders": "Intrinsic charges and spin populations come from the DFT code's own form of intrinsic atomic orbitals, and bond orders are Wiberg–Mayer indices in similar orbitals.", "spin_orbit_coupling": "Its shift is that of self-consistent two-component PBE0, in a triple-zeta basis with spin–orbit core potentials on heavy atoms. A light degenerate radical has its first-order lowering instead, and a free F, Cl or Br atom has its hydride's shift plus that lowering (an atom's from the DFT code's built-in PBE atom)."}, "check_against_measurements": "This reaction counts as unchecked, as the check had too few cases like it. On 30 measured exchange enthalpies (nearly all the mean, per ligand, of replacing all of a centre's halides, methyls or hydrides with HF or water), ωB97M-V is off by a mean of 5 kJ/mol (11%), and passes the marks that were set beforehand.", "check_of_the_search": "Of 139 random reactions that were searched again, with 2.5 times the effort and other random starts, 0 of 263 species and 2 of 32 saddles came out over 4 kJ/mol lower. The largest fall in a barrier was 41 kJ/mol (13%). The reaction enthalpies moved by a mean of 0.1 kJ/mol (0.04%). That leaves out 1 whose repeat hadn't ended.", "products_less_reactants": {"enthalpy_at_298_K_kJ_per_mol": {"ωB97M-V": -1.9, "PBE0-D3(BJ)": -1.7, "r²SCAN-D4": -0.5, "ωB97M(2)": 1.2, "CCSD(T)": 2.7}, "agreement": "The 5 values leave its sign open, as at least one is within 4 kJ/mol of zero. They span 5 kJ/mol.", "its_parts_kJ_per_mol": {"ωB97M-V electronic energy": -3.7, "spin–orbit shift": 0.0, "PBE0-D3(BJ) zero-point energy": 4.3, "heating to 298 K": -2.6}, "PBE0-D3(BJ)_entropy_at_298_K_J_per_mol_K": 42, "ωB97M-V_Gibbs_energy_at_1_bar_kJ_per_mol": {"298 K": -14, "500 K": -22, "700 K": -30}, "D3(BJ)_dispersion's_part_of_PBE0's_value_kJ_per_mol": 17.1}, "barrier": {"path": "One step, in the reactant's spin, in which one molecule of the co-reactant binds to the centre, and passes a hydrogen to the leaving ligand's donor atom. No other mechanism was searched, and one may be faster. Any complex of the two reactants isn't calculated here. Where a Lewis acid meets a base such as NH3 or H2O, the barrier from their complex can be higher by 100 kJ/mol or more.", "search": "It's the lowest found in 48 tries with the learned potential OrbMol-v2, refined in PBE0-D3(BJ). Only the potential's own saddle, which lies close by, was followed downhill to both sides.", "check_against_measurements": "This kind of step is unchecked, as the check had no such case. A check on 9 measured activation energies (of β-hydride elimination from alkyls of B, Al and Ga, and of the decay of SiH4, Si2H6 and GeH4) missed its marks, as only 5 gave a saddle in PBE0. With ωB97M-V added for such saddles, 9 of the same cases give one, and ωB97M-V is off by a mean of 10 kJ/mol (6.3%), and most on Si2H6, whose saddle lies under its products. Its changes between like molecules are 83% off, and too few are clear for a verdict.", "from_the_separate_reactants_to_the_saddle_without_tunnelling": {"enthalpy_at_298_K_kJ_per_mol": {"ωB97M-V": 27.9, "PBE0-D3(BJ)": 24.0, "r²SCAN-D4": 22.6, "ωB97M(2)": 21.9}, "agreement": "The 4 values agree on its sign. They span 6 kJ/mol, or 21% of ωB97M-V's.", "its_parts_kJ_per_mol": {"ωB97M-V electronic energy": 32.6, "spin–orbit shift": 0.1, "PBE0-D3(BJ) zero-point energy": 1.2, "heating to 298 K": -5.9}, "PBE0-D3(BJ)_entropy_at_298_K_J_per_mol_K": -167, "ωB97M-V_Gibbs_energy_at_1_bar_kJ_per_mol": {"298 K": 78, "500 K": 112, "700 K": 145}, "D3(BJ)_dispersion's_part_of_PBE0's_value_kJ_per_mol": -18.6}, "saddle_in_PBE0-D3(BJ)": {"imaginary_wavenumber_cm⁻¹": 1161, "breaking": [{"bond": "N–H", "length_Å": 1.239, "order": 0.49}, {"bond": "Nb–N", "length_Å": 2.335, "order": 0.35}], "forming": [{"bond": "N–H", "length_Å": 1.339, "order": 0.37}, {"bond": "Nb–N", "length_Å": 2.286, "order": 0.41}], "moving_hydrogen's_intrinsic_charge_e": 0.29, "centre's_intrinsic_charge_e": 1.54, "atoms_Å": "Nb 0.000 0.000 0.000; C -2.987 -0.580 -0.097; N -1.954 0.415 0.117; C -2.589 1.670 0.439; H -3.659 -0.270 -0.909; H -3.606 -0.694 0.804; H -2.563 -1.547 -0.348; H -3.280 1.970 -0.362; H -1.858 2.456 0.580; H -3.191 1.581 1.355; C -0.688 -0.585 2.923; N 0.334 -0.667 1.901; C 1.483 -1.352 2.433; H -1.541 -0.002 2.584; H -1.047 -1.585 3.212; H -0.298 -0.114 3.838; H 1.187 -2.263 2.973; H 2.035 -0.732 3.156; H 2.167 -1.658 1.641; C 0.287 2.616 2.054; N 0.442 2.189 0.684; C 0.418 3.317 -0.216; H 0.500 1.789 2.732; H 0.975 3.440 2.297; H -0.727 2.979 2.285; H 0.736 3.008 -1.212; H -0.578 3.777 -0.317; H 1.095 4.114 0.124; C -0.370 -2.368 -1.969; N -0.193 -1.921 -0.603; C -0.332 -3.082 0.251; H -0.308 -1.541 -2.667; H 0.383 -3.122 -2.238; H -1.352 -2.849 -2.093; H 0.423 -3.841 0.005; H -1.313 -3.558 0.103; H -0.238 -2.816 1.298; C -0.588 1.243 -2.732; N 0.384 0.531 -1.932; C 1.537 0.222 -2.735; H -1.439 1.560 -2.134; H -0.964 0.616 -3.556; H -0.147 2.139 -3.193; H 2.128 1.121 -2.972; H 1.242 -0.215 -3.700; H 2.184 -0.500 -2.238; N 2.221 0.506 0.190; H 1.592 1.523 0.515; H 2.797 0.637 -0.628; H 2.792 0.128 0.930"}}, "rates": {"method": "Transition-state theory for this one path, with no tunnelling or recrossing, for a free precursor molecule in 100 Pa of the co-reactant. It's capped where the step or its reverse would outrun the collisions of hard spheres 5 Å across. Where the two bind by over about 90 kJ/mol, most of the precursor can be held as their complex, and reacts more slowly than this. It's the forward rate alone, in the high-pressure limit, so a small molecule at a reactor's pressure can be far slower, and a surface far faster. The rates aren't checked against measurements, and an error of 10 kJ/mol changes one 8-fold at 300 °C. The methods share their entropies, whose error can be tenfold too, and isn't in the spread.", "200 °C": {"log10_of_the_rate_per_s": {"ωB97M-V": -1.9, "PBE0-D3(BJ)": -1.4, "r²SCAN-D4": -1.3, "ωB97M(2)": -1.2}, "spread_across_methods_in_powers_of_ten": 0.7, "in_ωB97M-V": {"set_by": "the saddle", "ΔH_kJ_per_mol": 28, "log10_of_the_prefactor_of_exp(−ΔH/RT)_per_s": 1.3}}, "300 °C": {"log10_of_the_rate_per_s": {"ωB97M-V": -1.2, "PBE0-D3(BJ)": -0.9, "r²SCAN-D4": -0.8, "ωB97M(2)": -0.7}, "spread_across_methods_in_powers_of_ten": 0.5, "in_ωB97M-V": {"set_by": "the saddle", "ΔH_kJ_per_mol": 29, "log10_of_the_prefactor_of_exp(−ΔH/RT)_per_s": 1.4}}, "400 °C": {"log10_of_the_rate_per_s": {"ωB97M-V": -0.8, "PBE0-D3(BJ)": -0.5, "r²SCAN-D4": -0.4, "ωB97M(2)": -0.3}, "spread_across_methods_in_powers_of_ten": 0.5, "in_ωB97M-V": {"set_by": "the saddle", "ΔH_kJ_per_mol": 30, "log10_of_the_prefactor_of_exp(−ΔH/RT)_per_s": 1.5}}}, "species": [{"species": "Nb(NMe2)5", "name": "pentakis(dimethylamido)niobium", "formula": "C10H30N5Nb", "spin": "singlet", "starts_relaxed": {"by the learned potential": 40, "by DFT, until clearly higher": 1}, "in_PBE0-D3(BJ)": {"bonds_to_the_centre": [{"ligand": "NMe2", "count": 2, "distances_Å": {"Nb–N": 2.022}, "bond_order": 0.9, "relaxed_force_constant_N_per_m": 253, "ligand's_intrinsic_charge_e": -0.31}, {"ligand": "NMe2", "count": 2, "distances_Å": {"Nb–N": 2.04}, "bond_order": 0.9, "relaxed_force_constant_N_per_m": 243, "ligand's_intrinsic_charge_e": -0.31}, {"ligand": "NMe2", "count": 1, "distances_Å": {"Nb–N": 1.984}, "bond_order": 0.98, "relaxed_force_constant_N_per_m": 323, "ligand's_intrinsic_charge_e": -0.27}], "angles_degrees": {"N–Nb–N": [85, 87, 102, 109, 141, 156]}, "centre's_charge_e": {"intrinsic": 1.49, "Bader": 2.52}, "dipole_moment_D": 0.57, "highest_filled_level_eV": -5.45, "orbital_gap_eV": 4.81, "zero_point_energy_kJ_per_mol": 1075.5, "entropy_at_298_K_J_per_mol_K": 668, "strongest_harmonic_infrared_bands_[cm⁻¹,km/mol]": [[985, 512], [2956, 376], [2967, 619], [2978, 228], [2993, 389]], "atoms_Å": "Nb 0.000 0.000 0.000; C -3.018 -0.655 0.308; N -1.992 0.127 -0.322; C -2.547 1.195 -1.111; H -3.736 -1.043 -0.429; H -3.601 -0.068 1.036; H -2.585 -1.504 0.840; H -3.170 0.793 -1.923; H -1.760 1.798 -1.566; H -3.182 1.874 -0.523; C 1.181 -0.232 2.860; N 1.338 -0.444 1.449; C 2.522 -1.208 1.153; H 0.323 0.411 3.061; H 1.027 -1.176 3.407; H 2.073 0.241 3.297; H 2.529 -2.190 1.650; H 3.422 -0.671 1.487; H 2.619 -1.385 0.081; C -1.307 2.401 1.612; N -0.198 1.816 0.908; C 1.008 2.563 1.180; H -2.210 1.811 1.469; H -1.110 2.464 2.693; H -1.506 3.427 1.271; H 1.867 2.127 0.669; H 0.903 3.603 0.839; H 1.241 2.598 2.254; C -0.909 -2.513 -1.354; N -0.224 -2.020 -0.181; C -0.084 -3.073 0.787; H -1.040 -1.724 -2.096; H -0.336 -3.326 -1.822; H -1.904 -2.915 -1.113; H 0.534 -3.897 0.402; H -1.060 -3.511 1.049; H 0.372 -2.700 1.701; C 1.029 1.798 -2.227; N 0.966 0.468 -1.668; C 1.698 -0.479 -2.476; H 0.499 2.510 -1.596; H 0.580 1.828 -3.230; H 2.069 2.137 -2.324; H 2.762 -0.212 -2.533; H 1.312 -0.502 -3.505; H 1.620 -1.484 -2.063"}}, {"species": "NH3", "name": "ammonia", "formula": "H3N", "smiles": "N", "spin": "singlet"}, {"species": "Nb(NH2)(NMe2)4", "name": "amidotetrakis(dimethylamido)niobium", "formula": "C8H26N5Nb", "spin": "singlet", "starts_relaxed": {"by the learned potential": 40, "by DFT, until clearly higher": 2}, "in_PBE0-D3(BJ)": {"bonds_to_the_centre": [{"ligand": "NH2", "count": 1, "distances_Å": {"Nb–N": 2.012}, "bond_order": 0.96, "relaxed_force_constant_N_per_m": 283, "ligand's_intrinsic_charge_e": -0.34}, {"ligand": "NMe2", "count": 1, "distances_Å": {"Nb–N": 2.019}, "bond_order": 0.92, "relaxed_force_constant_N_per_m": 265, "ligand's_intrinsic_charge_e": -0.31}, {"ligand": "NMe2", "count": 2, "distances_Å": {"Nb–N": 2.038}, "bond_order": 0.88, "relaxed_force_constant_N_per_m": 243, "ligand's_intrinsic_charge_e": -0.31}, {"ligand": "NMe2", "count": 1, "distances_Å": {"Nb–N": 1.974}, "bond_order": 0.99, "relaxed_force_constant_N_per_m": 319, "ligand's_intrinsic_charge_e": -0.25}], "angles_degrees": {"N–Nb–N": [82, 83, 89, 90, 98, 101, 113, 114, 133, 159]}, "centre's_charge_e": {"intrinsic": 1.51, "Bader": 2.54}, "dipole_moment_D": 0.62, "highest_filled_level_eV": -5.53, "orbital_gap_eV": 4.85, "zero_point_energy_kJ_per_mol": 927.3, "entropy_at_298_K_J_per_mol_K": 630, "strongest_harmonic_infrared_bands_[cm⁻¹,km/mol]": [[985, 348], [992, 217], [2954, 273], [2970, 450], [3004, 253]], "atoms_Å": "Nb 0.000 0.000 0.000; N 1.805 -0.530 0.714; H 2.406 0.062 1.265; H 2.145 -1.480 0.730; C -2.351 0.161 2.023; N -1.874 -0.226 0.717; C -2.890 -0.990 0.030; H -3.285 0.735 1.947; H -2.567 -0.716 2.649; H -1.613 0.771 2.539; H -2.527 -1.354 -0.930; H -3.209 -1.865 0.616; H -3.786 -0.377 -0.142; C -0.457 2.786 0.871; N 0.295 1.601 1.225; C 0.951 1.790 2.487; H -0.941 2.673 -0.100; H -1.243 3.004 1.610; H 0.197 3.668 0.821; H 0.238 2.090 3.271; H 1.432 0.871 2.822; H 1.709 2.586 2.438; C 0.811 -2.385 -1.692; N -0.037 -1.939 -0.615; C -0.346 -3.034 0.266; H 0.347 -3.222 -2.232; H 0.998 -1.578 -2.400; H 1.789 -2.742 -1.329; H -0.992 -2.706 1.080; H 0.562 -3.470 0.713; H -0.854 -3.846 -0.273; C -0.976 0.820 -2.741; N 0.092 0.853 -1.778; C 1.260 1.556 -2.248; H -0.669 0.305 -3.662; H -1.293 1.834 -3.021; H -1.847 0.298 -2.342; H 1.024 2.602 -2.487; H 1.665 1.092 -3.158; H 2.042 1.548 -1.488"}}, {"species": "HNMe2", "name": "dimethylamine", "formula": "C2H7N", "smiles": "CNC", "spin": "singlet"}], "run_times": ["search over shapes, conformers and spins, with the learned potential OrbMol-v2, 4 runs (4 to 46 atoms): 11 to 737 s each on 4 vCPUs (AMD EPYC).", "PBE0-D3(BJ) relaxations and vibrations, in the DFT code, 2 runs (40 to 46 atoms): 822 to 1,335 s each on 16 vCPUs (AMD EPYC).", "single points in four functionals, with PBE0's charges and bond orders, in the DFT code, 2 runs (40 to 46 atoms): 293 to 380 s each on 16 vCPUs (AMD EPYC).", "PBE0-D3(BJ) relaxations and vibrations, in the DFT code, 2 runs (4 to 10 atoms): 7 to 17 s each on 4 vCPUs (AMD EPYC).", "single points in four functionals, with PBE0's charges and bond orders, in the DFT code, 2 runs (4 to 10 atoms): 15 to 28 s each on 4 vCPUs (AMD EPYC).", "PBE0 single points without and with spin–orbit coupling, in the DFT code, 3 runs (40 to 50 atoms): 45 to 61 s each on 16 vCPUs (AMD EPYC).", "CCSD(T) in a triple-zeta basis, and MP2 in a quadruple-zeta one, in the DFT code, 2 runs (40 to 46 atoms): 142 to 259 s each on one H200.", "PBE0 single points without and with spin–orbit coupling, in the DFT code, 2 runs (4 to 10 atoms): 3 to 4 s each on 4 vCPUs (AMD EPYC).", "CCSD(T) in a triple-zeta basis, and MP2 in a quadruple-zeta one, in the DFT code (4 atoms): 3 s on 4 vCPUs (AMD EPYC).", "CCSD(T) in a triple-zeta basis, and MP2 in a quadruple-zeta one, in the DFT code (10 atoms): 11 s on 8 vCPUs (AMD EPYC).", "search for the saddle point, with the learned potential OrbMol-v2 (50 atoms): 4,215 s on 4 vCPUs (AMD EPYC).", "PBE0-D3(BJ) saddle search and vibrations, in the DFT code (50 atoms): 459 s on 32 vCPUs (AMD EPYC).", "single points in four functionals, with PBE0's charges and bond orders, in the DFT code (50 atoms): 319 s on 32 vCPUs (AMD EPYC)."]}